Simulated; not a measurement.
{"formula": "RbNa2BO3", "space_group": "Pmmn", "property": "point defect", "of": {"defect": "Mg on Na's site"}, "method": {"name": "DD-RSH-CAM supercell at one k-point, with the atoms held where r²SCAN left them after a search in PBEsol, and corrected for its size", "program": "VASP 6.6.1, with our DFT code for the band gap and the permittivities, and pydefect 0.10.1 for the correction", "known_error": "Seventeen donors' levels were 0.19 eV from measured ones on average, but the six deeper than 0.1 eV were 0.4 off and the worst 1.7."}, "notes": ["Charges from +1 to −1 were calculated, in a supercell of 56 atoms whose images lie 10.0 Å apart. There, at one mean-value k-point, away from Γ, VASP relaxed eleven defect structures with PBEsol, and then, with r²SCAN, the best at each charge that the defect held. A relaxation stops, often at its first step in the second functional, once it is predicted to gain under 4 meV more in the first or 8 meV in the second, and that gain is counted. One that runs out of steps may have up to 50 meV left. The size correction (after Kumagai and Oba) uses a static permittivity of 6.0 to 7.1 by axis.", "This Mg has its usual valence at a charge of +1, so at −1 the last electrons may be trapped on the host's atoms beside it, or lie in its own 3s shell. Only the nearest neighbours are listed, so longer bonds may be left out.", "In our tests on nine oxides of Zn, Cd or main-group metals, DD-RSH-CAM's gap was always wider than the measured one, by 0.7 eV on average. So this gap may be too wide, and levels may lie nearer one edge or both than is given.", "The remaining notes are on the crystal's structure and ground state.", "The gap in r²SCAN is typically 20 to 30% too narrow, by our tests."], "caution": "Some of these results are doubtful; see the notes after them.", "structure": {"origin_choice": 2, "cell": {"a": 5.668, "b": 6.084, "c": 5.526}, "sites": [["Rb", "2a", 0.25, 0.25, 0.1104], ["Na", "4e", 0.25, 0.5187, 0.6343], ["B", "2b", 0.25, 0.75, 0.2133], ["O", "2b", 0.25, 0.75, 0.9639], ["O", "4f", 0.5398, 0.25, 0.655]], "relaxed_in": "r²SCAN", "starting_structure": "a measured one from the Crystallography Open Database"}, "values": {"host_band_gap_eV": 7.61, "stable_charges": null, "transition_levels": [{"charges": "+1/-1", "above_valence_band_eV": null, "below_conduction_band_eV": null}]}, "ground_state": {"method": "r²SCAN", "program": "our DFT code", "energy_above_hull_meV_per_atom": 0, "magnetic_order": "none"}, "notes_on_the_results": {"notes": ["VASP then ran DD-RSH-CAM on three of the defect's structures and on the perfect cell, with the atoms held. Those are the states that were stable in r²SCAN or might become so, and the hybrid hasn't tested any other charge. The valence-band top is the perfect cell's highest level, moved by r²SCAN's step from its k-point to the true top, and the gap of 7.6 eV is DD-RSH-CAM's by our DFT code. DD-RSH-CAM's share of exact exchange falls from 100% at short range to 40% at long range, which is the inverse of the crystal's electronic permittivity, and is half way between at 0.4 Å.", "As the Fermi level rises through the gap, the defect's charge seems to go from +1 to −1. (+1/−1) isn't settled: at a charge of 0, the search for a trapped electron found only one that has at most a quarter of its orbital on any one atom, and whose depth this method can't give. Such a carrier can still be a small polaron that one atom shares with its neighbours. By r²SCAN or r²SCAN+rVV10, with the self-interaction taken out, most that we examined had over two thirds of their orbital on seven atoms. Whatever that state's energy, the charges +1 and −1 cross 7.05 eV above the valence-band top and 0.56 eV below the conduction-band bottom, so the donor level is at least that deep. The charge of −1 may not be stable at all, since the state at a charge of 0 may lie lower.", "Counting from the valence-band top, the study from r²SCAN's energies, in HSE06's gap of 4.9 eV, has (+1/0) not settled.", "At a charge of +1, it has 5 O at 2.00 to 2.22 Å and 1 B at 2.59 Å, where Na had 5 O at 2.30 to 2.44 Å and 1 B at 2.72 Å. At a charge of −1, it has 2 O at 2.06 Å, where Na had 5 O at 2.30 to 2.44 Å and 1 B at 2.72 Å (of which 1 B is now 3.37 Å away and 3 O are now 3.33 Å away), and lies 0.7 Å off the site.", "In DD-RSH-CAM some of the charge is in a band at a charge of 0, so that state is left out.", "These further numbers aren't settled. A state at a charge of 0 isn't counted, since some of the charge is in a band. If it is counted, then by DD-RSH-CAM's own states, at +1, 0 and −1, the metastable (+1/0) lies 0.52 eV below the conduction-band bottom. The energy of an electron in a wide orbital depends on the cell. At its one k-point, the perfect crystal's lowest empty level lies 0.61 eV above the conduction-band bottom, and the electron gains up to 0.77 eV by exchange with itself."]}, "run_times": {"this_property": ["Our DFT code, r²SCAN DFPT permittivity and Born charges with their ground state (14 atoms, 54 k-points, further k-points of its own for the field's response): 11 s on 16 vCPUs (AMD EPYC).", "Our DFT code, RPA@r²SCAN dielectric matrix at one q-point with its ground state (14 atoms, 2 k-points, 795 empty bands, 150 eV screening cutoff): 14 s on 16 vCPUs (Intel Xeon).", "Our DFT code, DD-RSH-CAM single point (14 atoms, 36 k-points): 18 s on 16 vCPUs (AMD EPYC).", "Our DFT code, r²SCAN single point (14 atoms, 54 k-points): 8 s on 4 vCPUs (AMD EPYC).", "Our DFT code, HSE06 single point (14 atoms, 36 k-points): 22 s on 16 vCPUs (AMD EPYC).", "Our DFT code, r²SCAN single point with band energies (14 atoms, 108 k-points, bands at 4 k-points): 9 s on 4 vCPUs (AMD EPYC).", "Our DFT code, r²SCAN DFPT Γ-point phonons, permittivity and Born charges with their ground state (14 atoms, 54 k-points, further k-points of its own for the field's response): 25 s on 16 vCPUs (AMD EPYC).", "pydefect, finite-size charge corrections, 15 runs: 2 to 3 s each on 4 vCPUs (AMD EPYC), summing to 36 s.", "Its runs, timed or not, include those on the perfect crystal, and the semilocal search for the defect's structures."]}}